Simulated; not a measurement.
{"formula": "Sc5Rh2", "space_group": "Ibam", "property": "electric field gradients and quadrupole couplings", "method": {"name": "r²SCAN", "program": "dft", "known_error": "In our tests on 74 crystals, none a known magnet or with a U, 83 quadrupole couplings lay typically 10% from the measured ones, but small ones can be far off, and in four salts with nearly degenerate d orbitals Fe's Mössbauer splittings were mostly 1.6 to 3 times too large."}, "notes": ["The gradients are for atoms at rest. Vzz is the tensor's principal value of largest size. A coupling is the size of eQVzz/h, for the isotope's tabulated quadrupole moment Q (Stone, IAEA, INDC(NDS)-0833, 2021). A site's number counts its element's sites in the structure's order.", "The gradients are those of the magnetic state, whose order, uneven filling of the orbitals or slight distortion can give a site a gradient or an asymmetry that the structure's symmetry forbids. Where it makes a site's atoms differ, the largest is given. An NQR line leaves out the hyperfine field of that order, which would split it."], "caution": "Some of these results are doubtful; see the notes after them.", "values": {"sites": {"Sc1": {"Vzz_1e21_V_per_m2": 1.39, "asymmetry": 0.79, "Vzz_axis": "along a", "isotope": "45Sc", "quadrupole_coupling_size_MHz": 7.37, "highest_NQR_line_MHz": 1.47}, "Sc2": {"Vzz_1e21_V_per_m2": 1.78, "asymmetry": 0.76, "Vzz_axis": "at 60° to its shortest bond (to Rh)", "isotope": "45Sc", "quadrupole_coupling_size_MHz": 9.46, "highest_NQR_line_MHz": 1.9}, "Sc3": {"Vzz_1e21_V_per_m2": 2.09, "asymmetry": 0.35, "Vzz_axis": "at 55° to its shortest bond (to Rh)", "isotope": "45Sc", "quadrupole_coupling_size_MHz": 11.1, "highest_NQR_line_MHz": 2.35}, "Rh": {"Vzz_1e21_V_per_m2": 14.6, "asymmetry": 0.11}}}, "structure": {"cell": {"a": 6.485, "b": 13.886, "c": 6.262}, "sites": [["Sc", "4a", 0, 0, 0.25], ["Sc", "8g", 0, 0.2265, 0.25], ["Sc", "8j", 0.1395, 0.4104, 0], ["Rh", "8j", 0.2436, 0.6272, 0]], "relaxed_in": "r²SCAN", "starting_structure": "a calculated one from the Alexandria database"}, "ground_state": {"method": "r²SCAN", "program": "dft", "energy_above_hull_meV_per_atom": 47, "magnetic_order": "ferromagnetic", "kind_of_order_is_decided_in_this_method": false}, "notes_on_the_results": {"notes": ["At Rh, a coarser mesh of k-points may change the gradient by up to a quarter, or by 0.04 × 10²¹ V/m² where it is small.", "The remaining notes are on the crystal's structure and ground state.", "Another structure of this formula, one from Alexandria in space group C2/c, lies 28 meV per atom below the crystal.", "The magnetic order is undecided, since the lowest states are too close to rank with confidence. DFT often gives a metal weak moments that the real one lacks, so this one's may not be real."]}, "run_times": {"this_property": ["r²SCAN single point with electric field gradients, 2 runs (14 atoms, spin-polarised): 36 s (320 k-points) and 92 s (720 k-points) on 16 vCPUs (AMD EPYC)."]}}